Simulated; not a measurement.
{"formula": "LaAuIn", "space_group": "P-62m", "property": "relaxed structure and formation energy", "method": {"name": "r²SCAN", "program": "our DFT code", "known_error": "On alloys and other crystals with few anions or none in our tests, it missed measured formation enthalpies by 0.05 eV per atom and volumes by 1.5% on average."}, "notes": ["A learned potential took the relaxation's first steps, and DFT finished it. No distortion of lower symmetry was looked for, except any that an order of spins or orbitals brings, so the crystal may be unstable against one.", "The values with spin–orbit coupling rest on a further run, with no atom moved. All the others leave it out. In our tests on six compounds, our DFT code and VASP differed by 0.01 eV per atom on average in the coupling's effect on the formation energy.", "The hull is built from a list of measured and predicted phases of these elements, in the same method. Most of those were relaxed by a learned potential and then loosely by DFT, which in a few left the potential's cell as it was.", "In our tests the cohesive energies of 22 transition metals missed by 0.4 eV per atom on average, and a compound carries its elements' errors in proportion.", "The states at the Fermi level are averaged over about 0.1 eV.", "A label such as Au1 counts that element's sites, in the structure's order.", "The formation energy is relative to double hcp La, fcc Au and tetragonal In."], "caution": "Some of these results are doubtful; see the notes after them.", "structure": {"cell": {"a": 7.854, "c": 4.287}, "sites": [["La", "3f", 0.4137, 0, 0], ["Au", "1a", 0, 0, 0], ["Au", "2d", "1/3", "2/3", 0.5], ["In", "3g", 0.7542, 0, 0.5]], "relaxed_in": "r²SCAN", "before_relaxation": {"source": "a measured one from the Crystallography Open Database", "space_group": "P-62m", "cell": {"a": 7.727, "c": 4.315}, "sites": [["La", "3f", 0.415, 0, 0], ["Au", "1a", 0, 0, 0], ["Au", "2d", "1/3", "2/3", 0.5], ["In", "3g", 0.755, 0, 0.5]]}}, "values": {"formation_energy_eV_per_atom": -0.866, "energy_above_hull_meV_per_atom": 0, "cohesive_energy_eV_per_atom": 4.12, "band_gap_eV": 0.0, "states_at_fermi_level_per_eV_per_atom": 0.44, "unenhanced_sommerfeld_coefficient_mJ_per_K2_per_mol_of_atoms": 1.03, "density_g_per_cm3": 9.8, "volume_Å3_per_atom": 25.45, "magnetic_order": "none", "formation_energy_with_spin_orbit_eV_per_atom": -0.889, "band_gap_with_spin_orbit_eV": 0.0, "states_at_fermi_level_with_spin_orbit_per_eV_per_atom": 0.43, "dimensions_of_bonding": 3, "is_polar": false, "nearest_neighbours_Å": {"Au–In": 2.88, "La–Au": 3.19}, "neighbours": {"La": "5 Au (4 at 3.19 and 1 at 3.25 Å) and 6 In (2 at 3.43 and 4 at 3.55 Å)", "Au1": "6 In at 2.88 Å and 3 La at 3.25 Å", "Au2": "3 In at 3.02 Å and 6 La at 3.19 Å", "In": "4 Au (2 at 2.88 and 2 at 3.02 Å), 2 In at 3.34 Å and 6 La (2 at 3.43 and 4 at 3.55 Å)"}, "lowest_mixture_of_other_formulas": [{"formula": "La2Au2In", "space_group": "P4/mbm", "share_of_atoms": 0.455, "formation_energy_eV_per_atom": -0.899, "structure_is_by_analogy": true}, {"formula": "La3Au2In4", "space_group": "C2/m", "share_of_atoms": 0.273, "formation_energy_eV_per_atom": -0.791, "structure_is_from": "Alexandria"}, {"formula": "La2Au3In4", "space_group": "P-62m", "share_of_atoms": 0.273, "formation_energy_eV_per_atom": -0.724, "structure_is_by_analogy": true}], "energy_above_that_mixture_meV_per_atom": -44}, "measured": ["Measured at an unlisted temperature: a = 7.727 Å and c = 4.315 Å (Zeitschrift für Metallkunde 68, 493, 1977; COD 1510189). The relaxed volume is 2.6% larger. In the measured cell, the relaxed fractional coordinates put every atom within 0.01 Å of its measured place.", "Measured: volume 24.79 Å³/atom (diffraction)."], "notes_on_the_results": {"notes": ["Learned potentials relaxed some other structures of this formula and put them higher, and DFT didn't calculate them, so one may still be lower. The nearest is in space group Pnma, and is estimated to lie about 20 meV per atom higher.", "The relaxed crystal is itself among the listed phases, one from the Materials Project, and the Materials Project or the COD lists a sample in its space group.", "No lower state came from starting with parallel or opposed spins."]}, "run_times": {"relaxation_and_ground_state": ["The learned potential PET-MAD, first guess at the structure, which DFT may not use (9 atoms): 11 s on 4 vCPUs (Intel Xeon).", "Our DFT code, r²SCAN single point, 11 runs: from 8 s (9 atoms, 200 k-points, light settings) to 3.5 min (18 atoms, 100 k-points, spin-polarised, light settings) on 4 vCPUs, summing to 12 min.", "Our DFT code, r²SCAN single point, 2 runs (18 atoms, spin-polarised, light settings): 2.1 min (180 k-points) and 3.0 min (144 k-points) on 16 vCPUs (AMD EPYC).", "Our DFT code, r²SCAN relaxation (9 atoms, 225 k-points, 5 steps): 53 s on 4 vCPUs (AMD EPYC).", "Our DFT code, r²SCAN single point with band energies (9 atoms, 225 k-points, bands at 116 k-points): 47 s on 4 vCPUs (Intel Xeon 6975P-C).", "Our DFT code, r²SCAN single point with density of states (9 atoms, 112 k-points, 896-point k-mesh for the density of states): 30 s on 4 vCPUs (Intel Xeon 6975P-C).", "Our DFT code, r²SCAN+SOC single point with density of states (9 atoms, 112 k-points, 896-point k-mesh for the density of states): 66 s on 16 vCPUs (AMD EPYC).", "Together these used 2.6 vCPU-hours."]}}